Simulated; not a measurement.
{"formula": "LaPt4Bi12", "space_group": "Im-3", "property": "electric field gradients and quadrupole couplings", "method": {"name": "r²SCAN+rVV10", "program": "dft", "known_error": "These runs use's own PAW data, which differ from the ground state's."}, "notes": ["Spin–orbit coupling is left out, which can move the gradients at and beside Pt and Bi. In our tests it moved some heavy elements' by next to nothing, and Bi's in Bi₂Se₃ by over half.", "We haven't compared a gradient at Pt with measurement, so the known error doesn't cover it."], "caution": "Some of these results are doubtful; see the notes after them.", "structure": {"cell": {"a": 9.92}, "sites": [["La", "2a", 0, 0, 0], ["Pt", "8c", 0.25, 0.25, 0.25], ["Bi", "24g", 0, 0.1574, 0.3354]], "relaxed_in": "r²SCAN+rVV10", "starting_structure": "a calculated one from the Alexandria database"}, "values": {"sites": {"La": {"Vzz_1e21_V_per_m2": 0.0}, "Pt": {"Vzz_1e21_V_per_m2": 2.45, "asymmetry": 0.0}, "Bi": {"Vzz_1e21_V_per_m2": 12.7, "asymmetry": 0.1, "Vzz_axis": "at 66° to its shortest bond (to Pt)", "isotope": "209Bi", "quadrupole_coupling_size_MHz": 129, "highest_NQR_line_MHz": 21.5}}}, "ground_state": {"method": "r²SCAN+rVV10", "program": "dft", "energy_above_hull_meV_per_atom": 81, "magnetic_order": "none"}, "notes_on_the_results": {"notes": ["The gradients are for atoms at rest. Vzz is the tensor's principal value of largest size. A coupling is the size of eQVzz/h, for the isotope's tabulated quadrupole moment Q (Stone, IAEA, INDC(NDS)-0833, 2021, and for Bi arXiv:2503.19488).", "At Bi, a coarser mesh of k-points changes the gradient by 6%.", "Among the atoms of Bi, Vzz lies along 6 different directions.", "By Löwdin's projections in the DFT code, Bi's p orbital along the axis of Vzz holds 1.00 electrons, and the two across it 1.08 each on average. These counts move charge from anions to cations, so they compare only between sites with like neighbours, and to about 0.03 electron. In our tests an imbalance of under 0.2 electron followed the gradient poorly.", "The gradient at Pt is what is left of large parts that cancel.", "At Pt, a coarser mesh of k-points may change the gradient by up to a quarter, or by 0.04 × 10²¹ V/m² where it is small."]}, "run_times": {"this_property": ["r²SCAN+rVV10 single point with electric field gradients (17 atoms, 8×8×8 k-mesh): 59 s on 4 vCPUs (Intel Xeon).", "r²SCAN+rVV10 single point with electric field gradients on a coarser k-mesh as a check (17 atoms, 6×6×6 k-mesh): 18 s on 4 vCPUs (Intel Xeon).", "r²SCAN+rVV10 single point (17 atoms, 6×6×6 k-mesh): 28 s on 16 vCPUs (Intel Xeon).", "Together these used 13 vCPU-minutes."]}}